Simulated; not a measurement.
{"formula": "Cu9Au2Ge", "space_group": "P4/mmm", "property": "electric field gradients and quadrupole couplings", "method": {"name": "r²SCAN", "program": "dft", "known_error": "These runs use's own PAW data, which differ from the ground state's."}, "notes": ["The gradients are for atoms at rest. Vzz is the tensor's principal value of largest size. A coupling is the size of eQVzz/h, for the isotope's tabulated quadrupole moment Q (Stone, IAEA, INDC(NDS)-0833, 2021). A site's number counts its element's sites in the structure's order.", "Spin–orbit coupling is left out, which can move the gradients at and beside Au. In our tests it moved some heavy elements' by next to nothing, and Bi's in Bi₂Se₃ by over half."], "caution": "Some of these results are doubtful; see the notes after them.", "values": {"sites": {"Cu1": {"Vzz_1e21_V_per_m2": -2.8, "asymmetry": 0.0, "isotope": "63Cu", "quadrupole_coupling_size_MHz": 14.9, "highest_NQR_line_MHz": 7.45}, "Cu2": {"Vzz_1e21_V_per_m2": 1.47, "asymmetry": 0.06, "isotope": "63Cu", "quadrupole_coupling_size_MHz": 7.84, "highest_NQR_line_MHz": 3.92}, "Cu3": {"Vzz_1e21_V_per_m2": 1.71, "asymmetry": 0.0, "isotope": "63Cu", "quadrupole_coupling_size_MHz": 9.11, "highest_NQR_line_MHz": 4.55}, "Cu4": {"Vzz_1e21_V_per_m2": -1.22, "asymmetry": 0.4, "isotope": "63Cu", "quadrupole_coupling_size_MHz": 6.48, "highest_NQR_line_MHz": 3.33}, "Au": {"Vzz_1e21_V_per_m2": 2.28, "asymmetry": 0.0, "Vzz_axis": "along c", "isotope": "197Au", "quadrupole_coupling_size_MHz": 30.1, "highest_NQR_line_MHz": 15.1}, "Ge": {"Vzz_1e21_V_per_m2": null}}}, "structure": {"cell": {"a": 3.736, "c": 11.023}, "sites": [["Cu", "1a", 0, 0, 0], ["Cu", "2e", 0, 0.5, 0.5], ["Cu", "2g", 0, 0, 0.3287], ["Cu", "4i", 0, 0.5, 0.1598], ["Au", "2h", 0.5, 0.5, 0.3319], ["Ge", "1c", 0.5, 0.5, 0]], "relaxed_in": "r²SCAN", "starting_structure": "a calculated one from the Alexandria database"}, "ground_state": {"method": "r²SCAN", "program": "dft", "energy_above_hull_meV_per_atom": 16, "magnetic_order": "none"}, "notes_on_the_results": {"notes": ["In 10²¹ V/m², Vzz comes out as +0.38 (asymmetry 0.00) at Ge. That isn't given as a value, since it changes much with the k-points.", "By Löwdin's projections in the DFT code, Au's d orbitals hold 9.74 electrons, and dxy + dx²−y² − (dxz + dyz)/2 − dz² is 0.00, with z along the axis of Vzz. These counts move charge from anions to cations, so they compare only between sites with like neighbours, and to about 0.03 electron. A positive imbalance makes Vzz more positive, but uneven p orbitals, which aren't counted, often outweigh it.", "The gradient at Au is less sure than the known error says. Those of linear gold(I) were 11 to 38% too small, and those of square-planar gold(III) up to 1.9 mm/s off, most of all where the measured one is near zero.", "At Cu1, Cu2, Cu3 and Cu4, a coarser mesh of k-points may change the gradient by up to a quarter, or by 0.04 × 10²¹ V/m² where it is small."]}, "run_times": {"this_property": ["r²SCAN single point with electric field gradients (12 atoms, 1,152 k-points): 80 s on 4 vCPUs (Intel Xeon).", "r²SCAN single point with electric field gradients on a coarser k-mesh as a check (12 atoms, 588 k-points): 25 s on 4 vCPUs (Intel Xeon).", "r²SCAN single point (12 atoms, 588 k-points): 54 s on 4 vCPUs (AMD EPYC).", "Together these used 11 vCPU-minutes."]}}